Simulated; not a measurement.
{"formula": "Cs2Rb3NpS6", "space_group": "C2/m", "property": "Mössbauer parameters", "of": {"nucleus": "237Np"}, "method": {"name": "r²SCAN+rVV10", "program": "dft", "known_error": "In our tests its isomer shifts missed 6 measured ones by 6 mm/s on average, of a range of 92."}, "notes": ["The parameters are for atoms at rest. They are calculated with harder PAW data than usual. Velocities are for the γ ray of 59.54 keV. The coupling is eQVzz, for the ground level's tabulated quadrupole moment Q of +3886 mb (Stone, IAEA, INDC(NDS)-0833, 2021).", "The isomer shift is against NpAl₂, from the density at the nucleus by a straight line that is fitted to the measured shifts of 6 sites. So few sites, of which only one is in a metal, make the known error itself unsure. The one of Np(VI) was missed by 16 mm/s when it was left out of the fit. We haven't compared this nucleus's calculated couplings with measured ones.", "Spin–orbit coupling is left out, which can move the gradients at and beside Np. In our tests it moved some heavy elements' by next to nothing, and Bi's in Bi₂Se₃ by over half.", "The remaining notes are on the crystal's structure and ground state.", "With spin–orbit coupling a gap in r²SCAN+rVV10 is usually too narrow, so it needn't be nearer the real one than the gap without."], "caution": "The crystal's structure or ground state is in some doubt; see the notes after the results.", "structure": {"cell": {"a": 8.273, "b": 13.887, "c": 7.558, "beta": 111.94}, "sites": [["Cs", "4g", 0, 0.1626, 0], ["Rb", "2c", 0, 0, 0.5], ["Rb", "4h", 0, 0.3225, 0.5], ["Np", "2b", 0, 0.5, 0], ["S", "4i", 0.3254, 0, 0.2057], ["S", "8j", 0.1959, 0.3712, 0.2077]], "relaxed_in": "r²SCAN+rVV10", "starting_structure": "a calculated one from the Alexandria database"}, "values": {"sites": {"Np": {"isomer_shift_mm_per_s": -47, "quadrupole_coupling_mm_per_s": null}}}, "ground_state": {"method": "r²SCAN+rVV10", "program": "dft", "energy_above_hull_meV_per_atom": 138, "magnetic_order": "none"}, "notes_on_the_results": {"notes": ["At Np the calculation gives a quadrupole coupling eQVzz of −3.69 mm/s, from Vzz = −1.89 at 78° to its shortest bond (to S) and η = 0.28, with Vzz in 10²¹ V/m².", "No quadrupole coupling is given as a value, since the f shell may be partly filled, and this calculation can't be relied on for which of its orbitals are filled.", "The remaining notes are on the crystal's structure and ground state.", "At its size, the gap in r²SCAN+rVV10 is typically 20 to 40% too narrow, by our tests, and can be under half the real one."]}, "run_times": {"this_property": ["r²SCAN+rVV10 single point with electric field gradients (12 atoms, 5×5×5 k-mesh, 800 eV cutoff): 2.1 min on 16 vCPUs (Intel Xeon)."]}}